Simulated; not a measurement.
{"formula": "La2CuN2", "space_group": "I4/mmm", "property": "optical response and colour of a metal", "method": {"name": "r²SCAN", "program": "dft", "known_error": "In our tests on 21 metals, its reflectance near 633 nm missed the measured one by 4 percentage points in the median, but by 19 to 28 in copper, TiN and AuAl₂, and in an earlier test by 38 in VN."}, "notes": ["The spectrum is that of independent particles, without local fields or spin–orbit coupling. The free electrons' damping isn't calculated, but taken as 0.1 eV. The transitions between bands are smeared by 0.1 eV, and their lifetimes, which would smooth peaks and dips, are left out.", "A reflectance is a flat surface's at normal incidence, and the colour is that of its mirror reflection in daylight. They and ε are means over polarisations. The film is free-standing and has that mean ε, and the sunlight is AM1.5G. The sphere is far smaller than the wavelength, and a value for a range is a mean over photon energy.", "r²SCAN puts the filled d bands of Cu too high, so any transitions from them begin too low, in a true metal by some tenths of an eV. r²SCAN misplaces the f levels of La, so the transitions from or to them are unreliable.", "The lowest plasmon is taken as the first energy at which ε₁ rises through zero with an ε₂ under 2, or under 5 if that zero is sharp. The strongest peak of energy loss can lie far higher."], "structure": {"cell": {"a": 3.787, "c": 12.125}, "sites": [["La", "4e", 0, 0, 0.3513], ["Cu", "2a", 0, 0, 0], ["N", "4e", 0, 0, 0.155]], "relaxed_in": "r²SCAN", "starting_structure": "a calculated one from the Alexandria database"}, "values": {"unscreened_plasma_energy_of_free_electrons_eV": 3.93, "least_unscreened_plasma_energy_over_polarisations_eV": 3.55, "polarisation_of_plasmon_and_onset": "across c", "lowest_plasmon_eV": 1.49, "interband_onset_eV": null, "width_of_clear_window_above_plasmon_eV": 0.0, "reflectance_percent": {"450 nm": 23, "550 nm": 23, "633 nm": 25, "650 nm": 24}, "permittivity_at_633_nm": {"ε1": 5.0, "ε2": 5.1}, "interband_ε2": {"0.5 eV": 11, "0.75 eV": 10, "1 eV": 6.6, "1.25 eV": 3.4, "1.5 eV": 2.0, "2 eV": 5.1, "3 eV": 3.7, "5 eV": 5.3}, "colour_CIELAB": {"L*": 55, "a*": 3, "b*": 1, "C*": 3}, "sunlight_absorbed_by_an_opaque_piece_percent": 62, "daylight_through_a_10_nm_film_percent": 60, "width_of_hyperbolic_range_eV": 0.0, "absorption_of_a_small_sphere_in_water_um2_per_um3": {"400 to 700 nm": 12, "700 to 1350 nm": 19}, "mean_interband_ε2_from_800_to_2500_nm": 6.7}, "ground_state": {"method": "r²SCAN", "program": "dft", "energy_above_hull_meV_per_atom": 57, "magnetic_order": "none"}, "notes_on_the_results": {"notes": ["The free electrons' plasma energy is 3.93 eV (4.1 across c and 3.5 along c). The plasmon is given for light polarised across c, where the crystal conducts best. With the transitions between bands, the lowest plasmon lies at 1.49 eV, where that polarisation's ε₁ rises through zero and ε₂, with the free electrons' part, is 1.5. By axis, the lowest plasmons are: 1.49 eV across c and 7.94 eV (a zero at 1.47 eV is too damped) along c.", "Up to 8 eV, the mean ε₂ of the transitions between bands has 5 peaks, of which the lowest in energy and the most prominent are 12 at 0.6 eV, 5.1 at 2.1 eV, 14 at 3.6 eV and 7.8 at 5.3 eV. For light polarised across c, the ε₂ of the transitions between bands is already over 1 at 0.3 eV, the lowest energy that is looked at, so no onset is given. It is over 1 at the plasmon, so no clear window, in which it would stay under 1, opens there.", "At 633 nm, depending on the polarisation, it reflects 23% across c and 28% along c, a contrast of 5 points.", "Between 0.5 and 5 eV, a small sphere of it in water absorbs with its most prominent peak at 1.30 eV, where its cross-section for each volume is 47 μm² per μm³ and ε is −3.2 + 2.2i. The sphere's plasmon needs ε₁ near −3.5 and a small ε₂.", "From 5.33 eV to 5.90 eV, ε₁ is negative for one polarisation and positive for another, and that is the widest of several such stretches. But to count as hyperbolic it has to be larger in size than ε₂ in both, and no such range is 0.05 eV wide. Within that stretch it comes nearest at 5.68 eV, where ε is 4.3 + 6.3i across c and −1.7 + 6.4i along c."]}, "run_times": {"this_property": ["r²SCAN single point with independent-particle optics (5 atoms, 800 k-points, 400-point k-mesh for the optics, 78 bands, k·p interpolation between the k-points): 34 s on 4 vCPUs (AMD EPYC)."]}}